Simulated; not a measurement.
{"formula": "Cr2As", "space_group": "P-62m", "property": "relaxed structure and formation energy", "method": {"name": "r²SCAN", "program": "dft", "known_error": "On magnetic metals in our tests, it missed measured formation enthalpies by 0.08 eV per atom and volumes by 2% on average. Its competing phases and elements may have used any of our builds. Put on one zero, their energies agreed within 0.13 meV per atom in nine of ten, but about one magnetic run in fifty ended in another state."}, "notes": ["A learned potential took the relaxation's first steps, and DFT finished it. No distortion of lower symmetry was looked for, except any that an order of spins or orbitals brings, so the crystal may be unstable against one.", "The hull is built from a list of measured and predicted phases of these elements, in the same method. Most of those were relaxed by a learned potential and then loosely by DFT, which in a few left the potential's cell as it was.", "In our tests the cohesive energies of 22 transition metals missed by 0.4 eV per atom on average, and a compound carries its elements' errors in proportion.", "The states at the Fermi level are averaged over about 0.1 eV.", "A label such as Cr1 counts that element's sites, in the structure's order.", "A real form can lie above another if it is made at high pressure or temperature. DFT can also misrank two forms, as r²SCAN puts rutile above anatase, and hcp Co above bcc.", "r²SCAN puts the magnetic metals Cr, Fe and Co too low in energy beside many of their compounds, so one that has been made can seem unstable, most of all where that element is among its competing phases. In our tests, the formation energies of CoSb, Co₂P, Zr₂Co, HfCo₂, FeGe, FeSi and Cr₃Si lay about 0.1 to 0.2 eV per atom above measured ones, but those of Pt's alloys with Cr or Fe (CrPt₃, FePt, FePt₃ and Fe₃Pt) lay about as far below.", "r²SCAN can give a metal moments that are too large, or that the real one lacks, and can choose the wrong order.", "r²SCAN's large moments on Cr made several metals' volumes over 5% too large in our tests."], "values": {"formation_energy_eV_per_atom": -0.18, "energy_above_hull_meV_per_atom": 89, "cohesive_energy_eV_per_atom": 3.46, "band_gap_eV": 0.0, "states_at_fermi_level_per_eV_per_atom": 0.39, "unenhanced_sommerfeld_coefficient_mJ_per_K2_per_mol_of_atoms": 0.93, "density_g_per_cm3": 6.5, "volume_Å3_per_atom": 15.24, "magnetic_order": "ferrimagnetic", "kind_of_order_is_decided_in_this_method": true, "net_moment_μB_per_formula_unit": 0.81, "dimensions_of_bonding": 3, "is_polar": false, "nearest_neighbours_Å": {"Cr–As": 2.48}, "neighbours": {"Cr1": "5 As (1 at 2.61 and 4 at 2.73 Å) and 6 Cr (2 at 2.94 and 4 at 2.95 Å)", "Cr2": "4 As at 2.48 Å and 8 Cr (2 at 2.82, 2 at 2.94 and 4 at 2.95 Å) [CrAs₄ tetrahedron, angles 98 to 115°]", "As1": "9 Cr (6 at 2.48 and 3 at 2.61 Å) [AsCr₉ tricapped trigonal prism]", "As2": "9 Cr (3 at 2.48 and 6 at 2.73 Å) [AsCr₉ tricapped trigonal prism]"}, "lowest_mixture_of_other_formulas": [{"formula": "CrAs", "space_group": "P6_3/mmc", "share_of_atoms": 0.667, "formation_energy_eV_per_atom": -0.404, "structure_is_from": "the Materials Project"}, {"formula": "Cr", "share_of_atoms": 0.333}], "energy_above_that_mixture_meV_per_atom": 89}, "measured": ["Measured on Cr2As (tetragonal, P4/nmm): density 7.04 g/cm³ (298 K).", "Measured on Cr2As (P4/nmm): volume 13.64 Å³/atom (diffraction)."], "structure": {"cell": {"a": 6.504, "c": 3.744}, "sites": [["Cr", "3f", 0.4007, 0, 0], ["Cr", "3g", 0.7495, 0, 0.5], ["As", "1a", 0, 0, 0], ["As", "2d", "1/3", "2/3", 0.5]], "relaxed_in": "r²SCAN", "before_relaxation": {"source": "a calculated one from the Materials Project", "space_group": "P-62m", "cell": {"a": 6.439, "c": 3.61}, "sites": [["Cr", "3f", 0.397, 0, 0], ["Cr", "3g", 0.7489, 0, 0.5], ["As", "1a", 0, 0, 0], ["As", "2d", "1/3", "2/3", 0.5]]}}, "notes_on_the_results": {"notes": ["Through its 5 As, Cr1 shares edges with 12 Cr, and corners with 16 Cr (Cr–As–Cr 120 to 137°). Through its 4 As, Cr2 shares edges with 8 Cr, and corners with 16 Cr (Cr–As–Cr 98 to 142°).", "The formation energy is relative to antiferromagnetic bcc Cr and black As (not its usual form).", "Another structure of this formula, a measured one (COD 9008330) in space group P4/nmm, lies 16 meV per atom below the crystal. That structure has a formation energy of −0.196 eV per atom and 15.6 Å³ per atom, and is listed with 6 atoms in its primitive cell. On its own mesh of k-points, that structure's gap is zero in r²SCAN (a full calculation may find another magnetic order, and a gap that differs by about 1 eV).", "The relaxed crystal is itself among the listed phases, one from the Materials Project, and the Materials Project or the COD lists a sample in its space group."]}, "run_times": {"relaxation_and_ground_state": ["r²SCAN single point, 24 runs (9 atoms): from 13 s (112 k-points, spin-polarised) to 54 s (896 k-points, spin-polarised) on 4 vCPUs (AMD EPYC), summing to 11 min.", "r²SCAN single point, 10 runs (spin-polarised, light settings): from 9 s to 20 s (both of those: 18 atoms, 6×6×6 k-mesh) on 16 vCPUs (AMD EPYC), summing to 2.5 min.", "r²SCAN relaxation, 5 runs (spin-polarised): from 19 s (9 atoms, 360 k-points, 6 steps) to 49 s (18 atoms, 150 k-points, 8 steps) on 16 vCPUs (AMD EPYC), summing to 2.5 min.", "r²SCAN single point (18 atoms, 198 k-points, spin-polarised, light settings): 81 s on 16 vCPUs (AMD EPYC).", "r²SCAN single point with band energies (9 atoms, 832 k-points, bands at 148 k-points, spin-polarised): 24 s on 16 vCPUs (AMD EPYC).", "Together these used 2.6 vCPU-hours."]}}